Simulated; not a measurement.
{"formula": "EuIrGe3", "space_group": "I4mm", "property": "magnetic moments under pressure", "method": {"name": "r²SCAN, from cells of slightly less and more volume with the shape and atoms relaxed, at 0 K", "program": "dft", "known_error": "In our tests of r²SCAN on three strongly magnetic metals, the net moment's fall with pressure was within 12% of the measured one in two of them, but three times too small in YFe₂, and in 29 crystals whose d ln m/d ln V was 1 or more, another meta-GGA found no magnetic order in half, and typically differed by a factor of two in the rest."}, "notes": ["The values leave out spin–orbit coupling.", "The remaining notes are on the crystal's structure and ground state.", "r²SCAN puts Eu's filled 4f levels too high, which narrows the gap of a compound of divalent Eu or closes it, and its volume can be 5% too small.", "r²SCAN can choose the wrong magnetic order in a metal."], "structure": {"cell": {"a": 4.426, "c": 10.055}, "sites": [["Eu", "2a", 0, 0, 0], ["Ir", "2a", 0, 0, 0.346], ["Ge", "2a", 0, 0, 0.5831], ["Ge", "4b", 0, 0.5, 0.2414]], "relaxed_in": "r²SCAN", "starting_structure": "a calculated one from the Materials Project"}, "values": {"log_moment_slope_with_log_volume": 0.05, "hydrostatic_bulk_modulus_GPa": 102}, "measured": ["Measured: bulk modulus 100 GPa (powder, 295 K, synchrotron XRD to 38 GPa in neon).", "Measured: bulk modulus 101.4 GPa (powder, synchrotron XRD in neon)."], "ground_state": {"method": "r²SCAN", "program": "dft", "energy_above_hull_meV_per_atom": 0, "magnetic_order": "antiferromagnetic"}, "notes_on_the_results": {"notes": ["With 2% less and more volume (steps of 0.02 in ln V), and the shape and atoms relaxed, in the same magnetic order, the pressure changes by +2.14 and −1.94 GPa, which is a bulk modulus of 102 GPa. Each 1% of volume changes a by 0.35% and c by 0.30%.", "The integral of the spin density's size, which is 1.41 μB per atom, changes by −0.11% when squeezed and by +0.11% when stretched, so d ln m/d ln V is 0.05.", "The remaining notes are on the crystal's structure and ground state.", "Spin–orbit coupling takes the ground state's density of states at the Fermi level from 0.46 to 0.58 per eV per atom."]}, "run_times": {"this_property": ["r²SCAN relaxation in a fixed cell, 7 runs (10 atoms, 480 k-points, spin-polarised): from 55 s (2 steps) to 1.9 min (4 steps) on 16 vCPUs, summing to 9.5 min."]}}